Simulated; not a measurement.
{"formula": "Ba5Sr3", "space_group": "Pmm2", "property": "orbital make-up of the electronic states", "method": {"name": "r²SCAN, with Löwdin's projections of the states", "program": "our DFT code", "known_error": "In our tests on 61 crystals, our DFT code and VASP agreed within 0.05 eV on a centre and 1 point on a share nine times in ten, but another choice of orbitals often changes a share by 10 to 60% of itself, and typically moves a centre by 0.1 eV, or by 0.3 for an early metal's d and 0.7 for a metal's p."}, "notes": ["Our DFT code projects the states on free atoms' orbitals, made orthogonal by Löwdin's method, and our own script averages over energy, so counts and shares are approximate.", "A shell's centre is the mean energy of the middle 80% of its filled states, over all its element's atoms, and its marks are the means around their 10% and 90% points. Its count includes its share of the bonds, so a formally empty shell has one too.", "Energies are from the Fermi level, and states are counted down to −17 eV. A shell may have gaps between its marks, so its centre is a mean and needn't be a level. Weight in a distant band can pull a mark far out, and the centre too.", "Densities of states are of both spins, and are converged to about 5%, except beside narrow peaks and in dips. Those at the Fermi level are averaged over about 0.1 eV, so beside a steep edge they take in its tail.", "The rest of the states lies in shells that aren't named, such as most elements' outer s, or in no orbital, as between the atoms. Most metals' empty p shells aren't projected on, so their neighbours' counts and shares take in part of that weight.", "The empty d shells of Ba and Sr are projected on for the shares, and not for the counts.", "The d shells of Ba and Sr are wide enough to take in part of the neighbours' states, so their weight at the Fermi level can be too high.", "These states are calculated without spin–orbit coupling, which would split Ba 5p."], "caution": "The crystal's structure or ground state is in some doubt; see the notes after the results.", "structure": {"cell": {"a": 4.491, "b": 7.179, "c": 15.571}, "sites": [["Ba", "1a", 0, 0, 0], ["Ba", "1a", 0, 0, 0.4936], ["Ba", "1b", 0, 0.5, 0.8269], ["Ba", "1c", 0.5, 0, 0.7431], ["Ba", "1d", 0.5, 0.5, 0.0864], ["Sr", "1b", 0, 0.5, 0.3317], ["Sr", "1c", 0.5, 0, 0.2496], ["Sr", "1d", 0.5, 0.5, 0.5757]], "relaxed_in": "r²SCAN", "starting_structure": "a calculated one from the Alexandria database"}, "values": {"filled_shells": {"Ba 5p": {"electrons_per_atom": 6.0, "centre_eV": -14.66, "lower_mark_eV": -14.8, "upper_mark_eV": -14.5}}, "states_at_the_fermi_level_per_eV_per_atom": 0.42, "mean_states_per_eV_per_atom_in_ranges_from_the_fermi_level": {"−1.5 to 0 eV": 1.03, "−0.3 to 0 eV": 0.87, "0 to 0.3 eV": 0.69, "0 to 1.5 eV": 1.67}, "shares_at_the_fermi_level_percent": {"Ba 5d": 53, "Sr 4d": 28, "the rest": 19}, "states_at_the_fermi_level_per_eV_per_atom_of_its_element": {"Ba 5d": 0.36, "Sr 4d": 0.31}}, "ground_state": {"method": "r²SCAN", "program": "our DFT code", "energy_above_hull_meV_per_atom": 0, "magnetic_order": "ferromagnetic", "kind_of_order_is_decided_in_this_method": false}, "notes_on_the_results": {"notes": ["Within 1.5 eV of the Fermi level the density of states, per eV and atom and averaged over about 0.1 eV, is highest (2.90) at the upper end of that range. Within 1.5 eV of the Fermi level it is lowest (0.37) at +0.05 eV.", "The remaining notes are on the crystal's structure and ground state.", "The crystal's relaxation moved far from the starting structure.", "DFT often gives a metal weak moments that the real one lacks, so this one's may not be real."]}, "run_times": {"this_property": ["Our DFT code, r²SCAN single point with density of states, 2 runs (8 atoms, 120 k-points, 675-point k-mesh for the density of states, spin-polarised): 6.7 to 6.8 min each on 16 vCPUs (AMD EPYC).", "Of these, the runs added for the analysis of the shells (methods run: r²SCAN) used 1.8 vCPU-hours.", "Of these, the runs added for the analysis of the Fermi level (methods run: r²SCAN) used 1.8 vCPU-hours.", "A calculation may also rest on runs that weren't added for it."]}}